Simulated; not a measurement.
{"formula": "Tl2Sr2USe6", "space_group": "C2/m", "property": "orbital make-up of the electronic states", "method": {"name": "r²SCAN+rVV10, with Löwdin's projections of the states", "program": "our DFT code", "known_error": "In our tests on 61 crystals, our DFT code and VASP agreed within 0.05 eV on a centre and 1 point on a share nine times in ten, but another choice of orbitals often changes a share by 10 to 60% of itself, and typically moves a centre by 0.1 eV, or by 0.3 for an early metal's d and 0.7 for a metal's p."}, "notes": ["Our DFT code projects the states on free atoms' orbitals, made orthogonal by Löwdin's method, and our own script averages over energy, so counts and shares are approximate.", "A shell's centre is the mean energy of the middle 80% of its filled states, over all its element's atoms, and its marks are the means around their 10% and 90% points. Its count includes its share of the bonds, so a formally empty shell has one too.", "Energies are from the valence-band top, and states are counted down to −12 eV, or −17 for Tl 6s, Tl 6p, U 6d and Se 4p. A shell may have gaps between its marks, so its centre is a mean and needn't be a level. Weight in a distant band can pull a mark far out, and the centre too.", "In reality the 5f states of U are much changed by spin–orbit coupling and by correlation, which are left out, so their figures are only a rough guide.", "The shares of the highest filled and the lowest empty state are means over any states that are degenerate with them. Those within 0.3 eV can differ, since a flatter band nearby can outweigh that state.", "The rest of the states lies in shells that aren't named, such as most elements' outer s, or in no orbital, as between the atoms. Most metals' empty p shells aren't projected on, so their neighbours' counts and shares take in part of that weight.", "The empty d shell of Sr is projected on for the shares, and not for the counts.", "The d shells of Sr and U are wide enough to take in part of the neighbours' states, so their weight in the filled states can be too high.", "These states are calculated without spin–orbit coupling, which would split Se 4p and Tl 6p.", "The remaining notes are on the crystal's structure and ground state.", "Without spin–orbit coupling, a narrow gap in r²SCAN+rVV10 of a compound of Sb, Te, Hg or Tl can be too wide as well as too narrow.", "With spin–orbit coupling a gap in r²SCAN+rVV10 is usually too narrow, so it needn't be nearer the real one than the gap without."], "structure": {"cell": {"a": 7.551, "b": 12.85, "c": 7.804, "beta": 109.34}, "sites": [["Tl", "4g", 0, 0.173, 0], ["Sr", "4h", 0, 0.3344, 0.5], ["U", "2c", 0, 0, 0.5], ["Se", "4i", 0.2159, 0, 0.2821], ["Se", "8j", 0.2205, 0.1472, 0.7125]], "relaxed_in": "r²SCAN+rVV10", "starting_structure": "a calculated one from the Alexandria database"}, "values": {"filled_shells": {"Tl 6s": {"electrons_per_atom": 1.9, "centre_eV": -3.88, "lower_mark_eV": -5.0, "upper_mark_eV": -0.4}, "Tl 6p": {"electrons_per_atom": 1.0, "centre_eV": null, "lower_mark_eV": null, "upper_mark_eV": -0.9}, "U 6d": {"electrons_per_atom": 2.9, "centre_eV": null, "lower_mark_eV": null, "upper_mark_eV": -1.2}, "U 5f": {"electrons_per_atom": 2.8, "centre_eV": -0.85, "lower_mark_eV": -1.7, "upper_mark_eV": -0.2}, "Se 4p": {"electrons_per_atom": 4.7, "centre_eV": -1.45, "lower_mark_eV": -2.9, "upper_mark_eV": -0.4}}, "shares_within_0.3_eV_of_the_valence_band_top_percent": {"Se 4p": 64, "U 5f": 17, "Tl 6s": 11, "Sr 4d": 3, "U 6d": 1, "Tl 6p": 1, "the rest": 2}, "shares_within_0.3_eV_of_the_conduction_band_bottom_percent": {"U 5f": 98, "Sr 4d": 1}, "shares_of_the_highest_filled_state_percent": {"Se 4p": 44, "U 5f": 36, "Tl 6s": 16, "Sr 4d": 1, "Tl 6p": 1, "the rest": 2}, "shares_of_the_lowest_empty_state_percent": {"U 5f": 98, "Sr 4d": 1}}, "ground_state": {"method": "r²SCAN+rVV10", "program": "our DFT code", "energy_above_hull_meV_per_atom": 79, "magnetic_order": "none"}, "notes_on_the_results": {"notes": ["Part of Tl 6p lies far down, among the s bands, which pull its lower mark down to −11.6 eV, and can pull its centre too, which comes out at −3.50 eV, so neither is given as a value.", "Part of U 6d lies far down, among the s bands, which pull its lower mark down to −11.8 eV, and can pull its centre too, which comes out at −3.70 eV, so neither is given as a value."]}, "run_times": {"this_property": ["Our DFT code, r²SCAN+rVV10 single point with density of states, 2 runs (11 atoms, 100 k-points, 648-point k-mesh for the density of states): 59 to 75 s each on 16 vCPUs (Intel Xeon).", "Of these, the runs added for the analysis of the shells (methods run: r²SCAN+rVV10) used 16 vCPU-minutes.", "Of these, the runs added for the analysis of the band edges (methods run: r²SCAN+rVV10) used 20 vCPU-minutes.", "A calculation may also rest on runs that weren't added for it."]}}